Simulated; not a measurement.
{"formula": "SrMgAuSn2", "space_group": "I-4m2", "property": "Bader charges", "method": {"name": "r²SCAN, with Bader's analysis of the density", "program": "our DFT code", "known_error": "In our tests on over 100 crystals, our DFT code's and VASP's mean charges of an element differed by 0.01 e in the median, and by about 0.3 e at most, in perchlorates, where our DFT code's match a calculation with all the electrons."}, "notes": ["A Bader charge is not an oxidation state: in a salt it's usually smaller, and in an alloy it also counts how the atoms share the space.", "Our own script averages the atoms' charges, and gives any maximum of the density on a bond between two like atoms of a non-metal or metalloid to those atoms.", "Electrons between the atoms, as in an electride, count as an atom's unless the density has a maximum there.", "The values leave out spin–orbit coupling."], "values": {"mean_charges_e": {"Sr": 1.41, "Mg": 1.53, "Au": -1.1, "Sn": -0.92}, "mean_basin_volumes_Å3": {"Sr": 21.0, "Mg": 7.2, "Au": 31.4, "Sn": 35.3}}, "structure": {"cell": {"a": 4.61, "c": 12.251}, "sites": [["Sr", "2a", 0, 0, 0], ["Mg", "2c", 0, 0.5, 0.25], ["Au", "2d", 0, 0.5, 0.75], ["Sn", "4e", 0, 0, 0.3841]], "relaxed_in": "r²SCAN", "starting_structure": "a calculated one from the Alexandria database"}, "ground_state": {"method": "r²SCAN", "program": "our DFT code", "energy_above_hull_meV_per_atom": 48, "magnetic_order": "none"}, "run_times": {"this_property": ["Our DFT code, r²SCAN single point with Bader charges (5 atoms, 800 k-points): 18 s on 4 vCPUs (AMD EPYC)."]}}